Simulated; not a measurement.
{"formula": "Ba3Ag2Sn9", "space_group": "Immm", "property": "relaxed structure and formation energy", "method": {"name": "r²SCAN", "program": "dft", "known_error": "On alloys and other crystals with few anions or none in our tests, it missed measured formation enthalpies by 0.05 eV per atom and volumes by 1.5% on average. Its competing phases and elements may have used any of our builds. Put on one zero, their energies agreed within 0.13 meV per atom in nine of ten, but about one magnetic run in fifty ended in another state."}, "notes": ["The values with spin–orbit coupling rest on a further run, with no atom moved. All the others leave it out.", "The hull is built from a list of measured and predicted phases of these elements, in the same method. Most of those were relaxed by a learned potential and then loosely by DFT, which in a few left the potential's cell as it was.", "In our tests the cohesive energies of 22 transition metals missed by 0.4 eV per atom on average, and a compound carries its elements' errors in proportion.", "The states at the Fermi level are averaged over about 0.1 eV.", "A label such as Ba1 counts that element's sites, in the structure's order.", "The formation energy is relative to bcc Ba, fcc Ag and grey Sn.", "Our list of phases has no other structure of this formula, so none was compared.", "r²SCAN puts grey tin, the reference for Sn, about 0.1 eV per atom too far below white tin, the metal (against the real difference in Mehl et al., arXiv:2010.07168). So a metal's formation energy can be about 0.1 eV too high for each Sn atom, as our fit to measured intermetallics also finds, with a wide scatter. That changes its energy above the hull only where elemental Sn is a competing phase."], "structure": {"cell": {"a": 4.69, "b": 12.261, "c": 14.719}, "sites": [["Ba", "2a", 0, 0, 0], ["Ba", "4i", 0, 0, 0.2843], ["Ag", "4h", 0, 0.1453, 0.5], ["Sn", "2d", 0.5, 0, 0.5], ["Sn", "8l", 0, 0.305, 0.1529], ["Sn", "8l", 0, 0.3348, 0.3745]], "relaxed_in": "r²SCAN", "before_relaxation": {"source": "a calculated one from the Alexandria database", "space_group": "Immm", "cell": {"a": 4.848, "b": 12.048, "c": 14.586}, "sites": [["Ba", "2a", 0, 0, 0], ["Ba", "4i", 0, 0, 0.2997], ["Ag", "4h", 0, 0.1754, 0.5], ["Sn", "2d", 0.5, 0, 0.5], ["Sn", "8l", 0, 0.2943, 0.1459], ["Sn", "8l", 0, 0.3536, 0.3591]]}}, "values": {"formation_energy_eV_per_atom": -0.363, "energy_above_hull_meV_per_atom": 102, "cohesive_energy_eV_per_atom": 3.31, "band_gap_eV": 0.0, "states_at_fermi_level_per_eV_per_atom": 0.24, "unenhanced_sommerfeld_coefficient_mJ_per_K2_per_mol_of_atoms": 0.56, "density_g_per_cm3": 6.65, "volume_Å3_per_atom": 30.23, "magnetic_order": "none", "formation_energy_with_spin_orbit_eV_per_atom": -0.363, "band_gap_with_spin_orbit_eV": 0.0, "states_at_fermi_level_with_spin_orbit_per_eV_per_atom": 0.24, "dimensions_of_bonding": 3, "is_polar": false, "nearest_neighbours_Å": {"Sn–Sn": 2.93, "Ag–Sn": 2.95, "Ba–Sn": 3.47}, "neighbours": {"Ba1": "8 Sn at 3.61 Å and 2 Ba at 4.18 Å", "Ba2": "14 Sn at 3.47 to 4.31 Å, 2 Ag at 3.64 Å and 1 Ba at 4.18 Å", "Ag": "8 Sn (2 at 2.95, 2 at 2.97 and 4 at 3.31 Å), 1 Ag at 3.56 Å and 2 Ba at 3.64 Å", "Sn1": "4 Ag at 2.95 Å, 4 Sn at 3.28 Å and 4 Ba at 3.95 Å", "Sn2": "4 Sn (2 at 2.93 and 2 at 3.28 Å), 2 Ag at 3.31 Å and 3 Ba (2 at 3.47 and 1 at 4.21 Å) [2 more Sn at 3.94 Å]", "Sn3": "3 Sn (2 at 2.93 and 1 at 3.28 Å), 1 Ag at 2.97 Å and 4 Ba (2 at 3.61 and 2 at 3.88 Å) [1 more Sn at 3.70 Å]"}, "lowest_mixture_of_other_formulas": [{"formula": "BaAgSn3", "space_group": "I4mm", "share_of_atoms": 0.714, "formation_energy_eV_per_atom": -0.442, "structure_is_by_analogy": true}, {"formula": "BaSn2", "space_group": "P-3m1", "share_of_atoms": 0.214, "formation_energy_eV_per_atom": -0.696, "structure_is_from": "the Materials Project"}, {"formula": "Sn", "share_of_atoms": 0.071}], "energy_above_that_mixture_meV_per_atom": 102}, "notes_on_the_results": {"notes": ["DFT reaches this structure both by itself and after a learned potential has taken the relaxation's first steps. No distortion of lower symmetry was looked for, except any that an order of spins or orbitals brings, so the crystal may be unstable against one.", "No moments survive from a start with parallel spins.", "Its electrons could fill whole bands, but these overlap the next by at least 1.32 eV."]}, "run_times": {"relaxation_and_ground_state": ["The learned potential PET-MAD, first guess at the structure, which DFT may not use (14 atoms): 16 s on 4 vCPUs (AMD EPYC).", "r²SCAN single point, 3 runs (14 atoms): from 22 s (81 k-points, light settings) to 35 s (24 k-points, spin-polarised) on 4 vCPUs (Intel Xeon), summing to 91 s.", "r²SCAN single point, 2 runs (14 atoms): 7 s (216 k-points) and 12 s (81 k-points, spin-polarised, light settings) on 16 vCPUs.", "r²SCAN relaxation, 3 runs (14 atoms): from 18 s (40 k-points, 9 steps) to 35 s (96 k-points, 8 steps) on 16 vCPUs (Intel Xeon), summing to 78 s.", "r²SCAN single point with band energies (14 atoms, 135 k-points, bands at 119 k-points): 24 s on 16 vCPUs (AMD EPYC).", "r²SCAN single point with density of states (14 atoms, 48 k-points, 384-point k-mesh for the density of states): 17 s on 16 vCPUs (Intel Xeon).", "r²SCAN+SOC single point with density of states (14 atoms, 48 k-points, 384-point k-mesh for the density of states): 43 s on 16 vCPUs (Intel Xeon).", "Together these used 55 vCPU-minutes."]}}